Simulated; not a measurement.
{"formula": "YFeO3", "space_group": "Pnma", "property": "the electronic and static permittivities, Born charges and optical vibrations at Γ", "method": {"name": "the dielectric response, starting from the crystal as relaxed in r²SCAN0", "program": "our DFT code", "run_in": "r²SCAN, with HSE06's ε∞", "as_run": ["A magnet's response isn't set up here in r²SCAN0, so the crystal was relaxed again in r²SCAN. Its cell is then 1.2% larger, and its gap on the k-mesh is 1.72 eV."], "in_general": "Perturbation theory gives the electronic permittivity and, except in most magnets, the Born charges. Where it can't take the ground state's functional, another stands in. Harmonic vibrations give the ions' part. Against measurements, r²SCAN's electronic permittivity was typically 5% off (HSE06's 2%), at worst 31% high or 66% low, and the top frequency 3%. Across 120 crystals, r²SCAN's static permittivity was typically 4% off below 20, and 21% above. Our DFT code gives the electrons' response and force constants. A repeat uses VASP. Our own scripts take slopes where runs give only forces or Berry phases, impose symmetry and sum rules, find the modes, and apply Gonze and Lee's formulas.", "caveats": ["Our DFT code calculated the vibrations at Γ and the Born charges in r²SCAN, from the forces and the Berry phases with atoms moved, for the relaxed crystal, in its magnetic order. Perturbation theory here doesn't take that functional with spin, so the electronic permittivity is HSE06's, on the same structure. In our tests HSE06's electronic permittivity was 5% below the measured one in MnO, and 7 to 25% below PBEsol+U's in four oxides."]}, "notes": ["A magnet's response isn't set up here in r²SCAN0, so the crystal was relaxed again in r²SCAN. Its cell is then 1.2% larger, and its gap on the k-mesh is 1.72 eV.", "Our DFT code calculated the vibrations at Γ and the Born charges in r²SCAN, from the forces and the Berry phases with atoms moved, for the relaxed crystal, in its magnetic order. Perturbation theory here doesn't take that functional with spin, so the electronic permittivity is HSE06's, on the same structure. In our tests HSE06's electronic permittivity was 5% below the measured one in MnO, and 7 to 25% below PBEsol+U's in four oxides."], "structure": {"cell": {"a": 5.561, "b": 7.579, "c": 5.26}, "sites": [["Y", "4c", 0.0677, 0.25, 0.4819], ["Fe", "4a", 0, 0, 0], ["O", "4c", 0.4602, 0.25, 0.6103], ["O", "8d", 0.1962, 0.557, 0.6936]], "relaxed_in": "r²SCAN0", "starting_structure": "a measured one from the Crystallography Open Database"}, "values": {"electronic_permittivity": "4.96 (in HSE06, on the structure from r²SCAN)", "static_permittivity": 29.1, "refractive_index": "2.227 (in HSE06, on the structure from r²SCAN)", "birefringence": "0.05 (in HSE06, on the structure from r²SCAN)", "lowest_optical_vibration_at_Γ_in_cm⁻¹": "96 (in r²SCAN)", "highest_vibration_at_Γ_without_the_longitudinal_shift_in_cm⁻¹": "626 (in r²SCAN)", "highest_vibration_at_Γ_with_the_longitudinal_shift_in_cm⁻¹": 689}, "notes_on_the_results": {"notes": ["Electronic permittivity ε∞, with the ions held: 5.07 along a, 4.85 along b and 4.95 along c, with a mean of 4.96. Well below the gap and above the vibrations, the mean gives a refractive index of 2.227, and the birefringence is 0.050.", "Born charges in e, as means over directions: Y +3.84, Fe +4.31, O1 −2.73 (principal values −3.43, −2.77 and −1.99), O2 −2.71 (principal values −3.57, −2.39 and −2.18).", "Static permittivity, with the ions free and the cell held: 27.8 along a, 30.3 along b and 29.2 along c, with a mean of 29.1. Of the 24.1 that the ions add to the mean, 4.12 comes from the vibration at 236 cm⁻¹ (kinetic energy 61% Fe and 35% O), 3.39 from that at 301 cm⁻¹ (55% O and 40% Fe) and 3.17 from that at 167 cm⁻¹ (42% O, 40% Y and 18% Fe). The lowest vibration that adds 0.1 or more is at 132 cm⁻¹ (62% Y and 33% Fe), and adds 0.22. The polar vibrations' mean frequency, weighted by what each adds and taken over inverse squares, is 229 cm⁻¹.", "Optical vibrations at Γ, without the longitudinal shift, run from 96 to 626 cm⁻¹, and number 57. The lowest one's kinetic energy is 63% Y, 20% O and 17% Fe, and the highest one's 100% O. With the field that a long polar wave brings, the highest frequency in any direction is 689 cm⁻¹, and that vibration's kinetic energy is 78% O and 14% Fe.", "For comparison, the crystal was relaxed again and calculated wholly in PBEsol, with a U of 3.5 eV on Fe. Its volume there is 0.6% smaller. That gives a mean electronic permittivity of 6.41 and a static one of 27.5, with the lowest vibration at 91 cm⁻¹."]}, "run_times": {"this_calculation": ["Our DFT code, r²SCAN single point (20 atoms, 54 k-points, spin-polarised): 28 s on 4 vCPUs (AMD EPYC).", "Our DFT code, r²SCAN single point (20 atoms, 180 k-points, spin-polarised): 16 s on 16 vCPUs (AMD EPYC).", "Our DFT code, r²SCAN relaxation (20 atoms, 54 k-points, spin-polarised, 6 steps): 63 s on 16 vCPUs (Intel Xeon).", "Our DFT code, r²SCAN single point with band energies, 2 runs (20 atoms, 180 k-points, spin-polarised): 51 s (bands at 20 k-points) and 92 s (bands at 102 k-points) on 16 vCPUs (Intel Xeon).", "Our DFT code, r²SCAN finite-difference Γ-point phonons with their ground state (20 atoms, 72 k-points, spin-polarised): 12 min on 16 vCPUs (Intel Xeon).", "Our DFT code, r²SCAN single point with Berry-phase polarisation, 18 runs (20 atoms, 120 k-points, spin-polarised): 73 s to 5.4 min each on 16 vCPUs, summing to 41 min.", "Our DFT code, HSE06 single point (20 atoms, 24 k-points, spin-polarised): 6.2 min on 16 vCPUs (Intel Xeon).", "Our DFT code, HSE06 DFPT permittivity and Born charges with their ground state (20 atoms, 24 k-points, spin-polarised): 20 min on 32 vCPUs (Intel Xeon).", "Our DFT code, PBEsol+U single point (20 atoms, 54 k-points, spin-polarised): 31 s on 4 vCPUs (Intel Xeon).", "Our DFT code, PBEsol+U single point (20 atoms, 180 k-points, spin-polarised): 22 s on 16 vCPUs (Intel Xeon).", "Our DFT code, PBEsol+U relaxation (20 atoms, 54 k-points, spin-polarised, 6 steps): 79 s on 16 vCPUs (Intel Xeon).", "Our DFT code, PBEsol+U single point with band energies, 2 runs (20 atoms, 180 k-points, spin-polarised): 17 s (bands at 5 k-points) and 33 s (bands at 102 k-points) on 16 vCPUs (Intel Xeon).", "Our DFT code, PBEsol+U DFPT Γ-point phonons, permittivity and Born charges with their ground state (20 atoms, 72 k-points, 288-point k-mesh for the field's response in a reduced basis, spin-polarised): 22 min on 16 vCPUs (Intel Xeon).", "Together these used 34 vCPU-hours."]}}